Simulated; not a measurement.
{"formula": "BaMg2ZnGe", "space_group": "I4mm", "property": "plasma frequency and Fermi velocity", "method": {"name": "r²SCAN", "program": "The DFT code and BoltzTraP2 26.3.1", "known_error": "In our tests on 28 metals, its plasma frequencies missed the measured ones by 13% in the median and were mostly too high, most of all in the magnets Fe and FeSn, at 1.7 and 2.6 times the measured."}, "notes": ["BoltzTraP2 interpolated the bands from 153 irreducible k-points. The sums over the Fermi surface are at 300 K, without spin–orbit coupling. The plasma frequency is Drude's, unscreened. All electrons are taken to have one mean free path λ, which isn't calculated. Correlations that make electrons heavier are left out."], "structure": {"cell": {"a": 4.603, "c": 11.886}, "sites": [["Ba", "2a", 0, 0, 0], ["Mg", "4b", 0, 0.5, 0.2426], ["Zn", "2a", 0, 0, 0.3886], ["Ge", "2a", 0, 0, 0.6069]], "relaxed_in": "r²SCAN", "starting_structure": "a calculated one from the Open Quantum Materials Database"}, "values": {"plasma_frequency_eV": 3.77, "rms_fermi_velocity_1e5_m_per_s": 6.12, "resistivity_times_mean_free_path_1e-16_ohm_m2": 21.8, "lowest_plasma_frequency_eV": 3.39, "highest_plasma_frequency_eV": 3.95, "resistivity_times_mean_free_path_along_best_axis_1e-16_ohm_m2": 19.8, "resistivity_times_mean_free_path_along_worst_axis_1e-16_ohm_m2": 27.2}, "ground_state": {"method": "r²SCAN", "program": "dft", "energy_above_hull_meV_per_atom": 42, "magnetic_order": "none"}, "notes_on_the_results": {"notes": ["The plasma frequency is 3.95 eV in the ab plane and 3.39 along c, with a root mean square of 3.77. On their own k-mesh, these sums have 0.37 states per eV and atom at the Fermi level.", "The resistivity times λ is 19.8 × 10⁻¹⁶ Ω m² in the ab plane and 27.2 along c, with a harmonic mean of 21.8."]}, "run_times": {"this_property": ["r²SCAN single point with band energies, 3 runs (5 atoms, 400 k-points): from 14 s (bands at 65 k-points) to 29 s (bands at 320 k-points) on 4 vCPUs (AMD EPYC), summing to 67 s.", "BoltzTraP2, band interpolation and Boltzmann transport, 2 runs (5 atoms, 3 bands): 6 s (65 irreducible k-points) and 6 s (153 irreducible k-points) on 4 vCPUs (AMD EPYC).", "Together these used 5.3 vCPU-minutes."]}}